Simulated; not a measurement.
{"formula": "BaSrCu2", "space_group": "P-6m2", "property": "Bader charges", "method": {"name": "r²SCAN+rVV10, with Bader's analysis of the density", "program": "our DFT code", "known_error": "In our tests on over 100 crystals, our DFT code's and VASP's mean charges of an element differed by 0.01 e in the median, and by about 0.3 e at most, in perchlorates, where our DFT code's match a calculation with all the electrons."}, "notes": ["Sites are numbered by element in the order of the structure's list, and are given only where an element's atoms differ by 0.05 e or more.", "A Bader charge is not an oxidation state: in a salt it's usually smaller, and in an alloy it also counts how the atoms share the space.", "Our own script averages the atoms' charges, and gives any maximum of the density on a bond between two like atoms of a non-metal or metalloid to those atoms.", "Electrons between the atoms, as in an electride, count as an atom's unless the density has a maximum there."], "structure": {"cell": {"a": 4.333, "c": 16.05}, "sites": [["Ba", "2g", 0, 0, 0.3682], ["Sr", "2h", "1/3", "2/3", 0.1223], ["Cu", "1a", 0, 0, 0], ["Cu", "1d", "1/3", "2/3", 0.5], ["Cu", "1e", "2/3", "1/3", 0], ["Cu", "1f", "2/3", "1/3", 0.5]], "relaxed_in": "r²SCAN+rVV10", "starting_structure": "a calculated one from the Open Quantum Materials Database"}, "values": {"mean_charges_e": {"Ba": 0.84, "Sr": 0.81, "Cu": -0.83}, "charges_of_unlike_sites_e": {"Cu1": -0.94, "Cu2": -0.72, "Cu3": -0.95, "Cu4": -0.71}, "mean_basin_volumes_Å3": {"Ba": 40.5, "Sr": 39.0, "Cu": 25.5}}, "ground_state": {"method": "r²SCAN+rVV10", "program": "our DFT code", "energy_above_hull_meV_per_atom": 5, "magnetic_order": "none"}, "run_times": {"this_property": ["Our DFT code, r²SCAN+rVV10 single point with Bader charges (8 atoms, 576 k-points): 65 s on 4 vCPUs (AMD EPYC)."]}}